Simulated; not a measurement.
{"formula": "HgBeTe2", "space_group": "P-4m2", "property": "effective masses", "method": {"name": "r²SCAN+rVV10 without spin–orbit coupling or phonons, as the bare bands' conductivity masses, averaged over each edge's carriers at 300 K", "program": "The DFT code and BoltzTraP2 26.3.1", "known_error": "In our tests against HSE06 with spin–orbit coupling, r²SCAN's mean masses were 8% off for the electrons of 12 semiconductors and 13% off for the holes of nine, which were mostly too light."}, "notes": ["A carrier's mass is the harmonic mean over directions.", "The distance to the next band is the least at one k-point, among the states within 0.1 eV of the edge.", "Spin–orbit coupling on its heavy atoms can change the masses markedly.", "Spin–orbit coupling splits a degenerate valence top, and can make the holes' density-of-states mass lighter.", "The remaining notes are on the crystal's structure and ground state.", "Without spin–orbit coupling, a narrow gap in r²SCAN+rVV10 of a compound of Sb, Te, Hg or Tl can be too wide as well as too narrow.", "With spin–orbit coupling a gap in r²SCAN+rVV10 is usually too narrow, so it needn't be nearer the real one than the gap without."], "values": {"electron_mass_mₑ": 0.25, "electron_masses_by_direction_mₑ": {"in the ab plane": 0.35, "along c": 0.16}, "electron_density_of_states_mass_mₑ": 0.26, "effective_density_of_conduction_states_at_300_K_per_cm3": 3.4e+18, "conduction_bottom_at": "M", "distance_to_the_next_conduction_band_eV": 1.46, "hole_mass_mₑ": 0.39, "hole_masses_by_direction_mₑ": {"in the ab plane": 0.37, "along c": 0.45}, "hole_density_of_states_mass_mₑ": 0.82, "effective_density_of_valence_states_at_300_K_per_cm3": 1.9e+19, "valence_top_at": "Γ", "distance_to_the_next_valence_band_eV": 0.0}, "structure": {"cell": {"a": 4.238, "c": 6.248}, "sites": [["Hg", "1a", 0, 0, 0], ["Be", "1c", 0.5, 0.5, 0.5], ["Te", "2g", 0, 0.5, 0.2919]], "relaxed_in": "r²SCAN+rVV10", "starting_structure": "a calculated one from the Open Quantum Materials Database"}, "ground_state": {"method": "r²SCAN+rVV10", "program": "dft", "energy_above_hull_meV_per_atom": 52, "magnetic_order": "none"}, "notes_on_the_results": {"notes": ["Two bands meet at the valence top, to within 5 meV."]}, "run_times": {"this_property": ["r²SCAN+rVV10 single point with band energies, 6 runs (4 atoms, 192 k-points): from 9 s (bands at 201 k-points) to 18 s (bands at 320 k-points) on 4 vCPUs (AMD EPYC), summing to 86 s.", "BoltzTraP2, band interpolation and Boltzmann transport (4 atoms, 3 bands, 710 irreducible k-points): 31 s on 4 vCPUs (AMD EPYC).", "Together these used 7.8 vCPU-minutes."]}}